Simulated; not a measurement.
{"formula": "NiPt", "space_group": "Cmm2", "property": "magnetocrystalline anisotropy and orbital moments", "method": {"name": "r²SCAN with spin–orbit coupling, in the projected form, by second variation, summed by tetrahedra, without the spins' canting", "program": "dft", "known_error": "On 20 ferromagnetic metals in our tests, given their measured structures and orders, it had the measured easy direction for 16 and the anisotropy constant within a factor of two for 10, but another order can reverse its sign. r²SCAN has no unique form for spins that can tilt. On 60 random magnets with small cells, in the DFT code but with smearing, older PAW data and coarser k-meshes, the spin–orbit part in its multicollinear form, which we trust less, differed from the projected form's by a median of 21%, and had the other sign for 6."}, "notes": ["The anisotropy field is 2K/M, the magnetic hardness is √(K/μ₀M²), and the bound on the energy product is for a coercivity as large as that field.", "With so heavy an element, second variation can be a third off a self-consistent result.", "The anisotropy is for 0 K, and includes the dipolar energy. We haven't tested the orbital moments against measurements.", "An element's sites are numbered as they come in the structure.", "The remaining notes are on the crystal's structure and ground state.", "r²SCAN can give a metal moments that are too large, or that the real one lacks, and can choose the wrong order."], "caution": "The crystal's structure or ground state is in some doubt; see the notes after the results.", "values": {"anisotropy_constant_MJ_per_m3": 0.87, "anisotropy_energy_meV_per_magnetic_atom": 0.14, "easy_axis": "a", "hard_axis": "b", "direction_is_clear_of_the_k_point_error": true, "anisotropy_field_T": 4.2, "magnetic_hardness_parameter": 2.01, "bound_on_the_energy_product_kJ_per_m3": 53, "spin_magnetisation_T": 0.52, "orbital_moments_μB": {"spins along a": {"Ni1": 0.044, "Ni2": 0.037, "Ni3": 0.031, "Ni4": -0.023, "Ni5": 0.019, "Pt1": 0.094, "Pt2": 0.033, "Pt3": 0.107, "Pt4": 0.063}, "spins along c": {"Ni1": 0.023, "Ni2": 0.032, "Ni3": 0.005, "Ni4": 0.032, "Ni5": 0.053, "Pt1": 0.065, "Pt2": 0.043, "Pt3": 0.088, "Pt4": 0.067}}}, "measured": ["Measured on Ni0.5Pt0.5 (alloy, Fm-3m): saturation moment per atom 0.22 μB (average moment per atom).", "Measured on NiPt (disordered, Fm-3m): saturation moment per atom 0.25 μB (disordered, vibrating sample magnetometer)."], "structure": {"cell": {"a": 5.336, "b": 7.471, "c": 7.992}, "sites": [["Ni", "2a", 0, 0, 0], ["Ni", "2a", 0, 0, 0.3042], ["Ni", "2a", 0, 0, 0.647], ["Ni", "2b", 0, 0.5, 0.3177], ["Ni", "4c", 0.25, 0.25, 0.153], ["Pt", "2b", 0, 0.5, 0.0078], ["Pt", "2b", 0, 0.5, 0.6474], ["Pt", "4c", 0.25, 0.25, 0.4675], ["Pt", "4c", 0.25, 0.25, 0.8276]], "relaxed_in": "r²SCAN", "starting_structure": "a calculated one from the Alexandria database"}, "ground_state": {"method": "r²SCAN", "program": "dft", "energy_above_hull_meV_per_atom": 56, "magnetic_order": "ferromagnetic"}, "notes_on_the_results": {"notes": ["Spin–orbit coupling is added to the collinear state by second variation. In r²SCAN the spin moments within atomic spheres are Ni1 1.01, Ni2 1.01, Ni3 1.07, Ni4 0.90, Ni5 0.99, Pt1 0.31, Pt2 0.25, Pt3 0.30, Pt4 0.24 μB. The magnetic atoms are taken to be those of Ni1, Ni2, Ni3, Ni4 and Ni5.", "The easiest direction is a. Spins along c cost 0.144 meV per magnetic atom more, and along b, the hardest, 0.789. The barrier between the first two is K = 0.87 MJ/m³, to within about 0.17 from the k-points and how they are summed.", "In meV per magnetic atom, the energy along c less that along a is made of +0.197 from spin–orbit coupling in second variation with smearing, −0.055 from removing the smearing and +0.001 from the dipolar fields between the atoms (without a sample's shape). Half the change in each element's spin–orbit energy is Ni −0.230, Pt +0.454. That splits what two elements cause together equally between them, and would add up to the first part if second order were exact.", "Orbital moments are means over a site's atoms, projected on orthogonalised (Löwdin) atomic orbitals, in second variation, and positive where parallel to the atom's spin.", "The dipolar part is summed over the spin density of the run without spin–orbit coupling. It leaves out each atom's field on itself, taking an atom to be all the points that lie nearest to it.", "In its projected form, r²SCAN sees the spin density only along the direction that is being tested, so a tilt of the spins away from that direction has no exchange field. Symmetry lets the spins cant when they lie along some of these directions. The projected form leaves out the energy of that canting, which can exceed the whole anisotropy, and reverse its sign.", "The finest k-mesh has 6,912 points. The directions' energies are summed on it by tetrahedra, which have no smearing but converge more slowly with the k-mesh. The density, the spin and orbital moments and the elements' shares have a Gaussian smearing of 0.1 eV. The PAW data and the cutoff, of 627 eV, are the defaults of the DFT code.", "The remaining notes are on the crystal's structure and ground state.", "The crystal lies 56 meV per atom above another structure of this formula, one from the Materials Project in space group P4/mmm."]}, "run_times": {"this_property": ["r²SCAN single point (12 atoms, 256 k-points, spin-polarised): 59 s on 8 vCPUs (Intel Xeon).", "NumPy and SciPy, dipolar sum over the spin density: 5 s on 8 vCPUs (Intel Xeon).", "r²SCAN single point with force-theorem magnetic anisotropy, continued from the converged state, 2 runs (12 atoms, 256 k-points, spin-polarised): 8.9 min (2,048-point k-mesh for the non-self-consistent bands) and 22 min (6,912-point k-mesh for the non-self-consistent bands) on 8 vCPUs (Intel Xeon).", "Together these used 4.3 vCPU-hours."]}}